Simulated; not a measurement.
{"formula": "Zr5Ge4", "space_group": "P4_12_12", "property": "pair of antisites", "of": {"defect": "Ge and Zr on each other's sites", "charge": 0}, "method": {"name": "r²SCAN supercell, relaxed in a fixed cell", "program": "dft", "known_error": "It wasn't checked against measurement; in seven tests a larger cell changed it by up to 0.34 eV, and may change it by more where the two atoms aren't neighbours or leave their sites."}, "notes": ["Two nearby atoms of unlike elements, from among Ge and Zr, were exchanged in a supercell of 72 atoms that repeats every 10.3 Å, and all atoms were relaxed in the fixed cell.", "An element's sites are numbered in the order in which the structure lists them."], "caution": "The crystal's structure or ground state is in some doubt; see the notes after the results.", "structure": {"cell": {"a": 7.259, "c": 13.199}, "sites": [["Zr", "4a", 0.1714, 0.1714, 0], ["Zr", "8b", 0.0009, 0.3448, 0.2191], ["Zr", "8b", 0.0017, 0.8462, 0.1231], ["Ge", "8b", 0.0394, 0.3022, 0.8162], ["Ge", "8b", 0.1408, 0.799, 0.9218]], "relaxed_in": "r²SCAN", "starting_structure": "a calculated one from the Materials Project"}, "values": {"energy_to_exchange_two_nearby_atoms_eV": 4.71}, "ground_state": {"method": "r²SCAN", "program": "dft", "energy_above_hull_meV_per_atom": 0, "magnetic_order": "none"}, "notes_on_the_results": {"notes": ["The cheapest pair that stays exchanged is Ge1–Zr3 (2.75 Å), whose exchange takes 4.71 eV.", "The mean distance to the atoms that were nearest to each site goes from 2.78 to 3.11 Å with Zr on Ge1's site (6 Zr and 2 Ge, which end at 2.63 to 3.73 Å) and from 2.75 to 2.92 Å with Ge on Zr3's site (1 Zr and 5 Ge, which end at 2.47 to 4.02 Å). The distances that shorten by 0.4 Å or more, to under 3.6 Å, are 1 Ge–Zr from 3.84 to 2.80 Å, 1 Ge–Zr from 3.45 to 2.83 Å, 1 Ge–Zr from 3.70 to 2.87 Å, 1 Ge–Zr from 3.94 to 3.05 Å, 1 Ge–Zr from 3.90 to 3.19 Å and 1 Ge–Zr from 4.02 to 3.25 Å. Besides, 1 Ge and 1 Zr move by 1.1 to 1.2 Å.", "A learned potential (PET-OMat) gave DFT its first guesses, and found no other low minimum by pushing the atoms around this pair, leaving aside any in which it goes back. Also relaxed: Ge2–Zr3 (2.66 Å), 0.07 eV higher; Ge2–Zr3 (2.72 Å), 0.17 eV higher; Ge1–Zr3 (2.71 Å), 0.20 eV higher; Ge2–Zr2 (3.12 Å), 0.53 eV higher; Ge2–Zr2 (2.79 Å), 0.60 eV higher; Ge2–Zr1 (2.90 Å), 0.87 eV higher; Ge2–Zr2 (3.05 Å), 1.03 eV higher. Part of that comparison is only on the relaxation's coarser k-points. Ge1–Zr3 (2.78 Å), Ge2–Zr2 (2.99 Å), Ge1–Zr2 (2.85 Å) and Ge1–Zr2 (2.88 Å) don't count, since on relaxing one of the two atoms goes back to its own site. Further pairs were relaxed only with that potential, which puts Ge1–Zr1 (2.78 Å), Ge2–Zr3 (2.86 Å), Ge1–Zr1 (2.82 Å) and Ge1–Zr2 (3.15 Å) higher, though it can misrank them.", "The remaining notes are on the crystal's structure and ground state.", "Learned potentials relaxed some other structures of this formula and put them higher, and DFT didn't calculate them, so one may still be lower."]}, "run_times": {"this_property": ["The learned potential PET-OMat, relaxations of a supercell with an antisite pair (72 atoms, 16 defect positions): 51 s on 16 vCPUs (Intel Xeon).", "r²SCAN relaxation in a fixed cell, 10 runs (72 atoms, 18 k-points): from 96 s (5 steps) to 4.9 min (13 steps) on 16 vCPUs, summing to 33 min.", "r²SCAN relaxation in a fixed cell, 3 runs (72 atoms, 18 k-points): from 6 s (5 steps) to 9 s (10 steps) on one H100 GPU, summing to 21 s.", "r²SCAN single point, 19 runs (72 atoms): from 2.6 min to 7.4 min (both of those: 18 k-points, spin-polarised) on 16 vCPUs, summing to 81 min.", "r²SCAN single point, 7 runs (72 atoms, 18 k-points, spin-polarised): 7 to 9 s each on one H100 GPU, summing to 56 s.", "r²SCAN single point, 2 runs (36 atoms): 34 s (36 k-points) and 2.9 min (192 k-points) on 4 vCPUs.", "Together these used 31 vCPU-hours and 78 s of an H100.", "Its runs, timed or not, include those on the perfect crystal."]}}